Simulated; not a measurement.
{"material": "amorphous Sn₀.₈Ga₀.₂O₁.₉ on Si", "family": "amorphous insulators on silicon, germanium and other cubic channels", "design": {"channel": "Si", "host": "Sn", "guest": "Ga", "share": 0.2, "nitrogen": 0}, "what": "one periodic stack of amorphous Sn₀.₈Ga₀.₂O₁.₉ and Si(001), with two interfaces", "formula": "Ga8Sn32O92Si88", "method": "A stack is periodic, with two abrupt interfaces on Si(001), and has no native oxide, interlayer, hydrogen or fixed charge. The insulator has just enough extra anions to take the electrons of the faces' cut bonds. The insulator was melted and quenched between the faces by the learned potential PET-MAD, with every mass set to 25 u, under restraints that keep the channel whole, its back bonds free of anions, the anions apart and the film unpolarised. Then r²SCAN relaxed it for up to about eight steps at one k-point, with the channel's inner planes held, and lined up the two sides by the potentials at their atoms. The insulator's edges are medians over 6 cells of the glass alone, which PET-MAD quenched and r²SCAN relaxed. They are from PBE0 with 1/ε∞ of exact exchange, in one snapshot of PET-MAD's zero-point and 300 K vibrations. The channel's edges are HSE06's at r²SCAN's lattice, with the valence edge raised as spin–orbit coupling raises r²SCAN's. The code is our DFT code, but for the channel's lattice and spin–orbit shift and the glass's ε∞, which are VASP's.", "check_against_measurements": {"summary": "This method failed its check, against internal photoemission from one group on 12 channels and photoemission from seven groups on silicon. Between channels, a change in the insulator's conduction edge over the channel's valence edge was 0.68 eV off (root mean square), where 0.5 was allowed and predicting no change gives 0.70. A change of insulator was 0.69 eV off for electrons, against 0.64, and 0.87 for holes, against 0.92. Without silica, both were about twice as far off as predicting no change. Against internal photoemission, the conduction edges of insulators other than silica lay 0.5 eV too low on silicon, on average, and 0.5 eV too high on germanium. Barriers for holes were 0.7 eV too high on average, and Al₂O₃'s and HfO₂'s on silicon 0.9 to 2.3 eV too high. Nine of the alloy channels weren't compared, SiGe among them. The channel's gap, which the barrier for electrons subtracts, is unchecked, as are the density, the permittivity and the bonds.", "properties": {}}, "caveats": ["The potential feels no long-range field, and it sets where the ions near the interface end up, and so the interface's dipole. Melting eight pairs again in r²SCAN moved their mean barriers by up to 0.7 eV, and the standard errors leave that out.", "A stack has a gap if r²SCAN gives it over 0.3 eV at its one k-point. The others are averaged in, and the mean is unsound if they are the majority.", "By our own rule, a cell is partly crystallised if its cations' strongest Bragg peak is over half a perfect crystal's. Glassy ones have 0.15 to 0.4 of it, and some lie between.", "The hybrid's gaps of these glasses can miss those of real films by about 2 eV either way. Silica's is 9.9 eV against a measured 8.9 (Afanas'ev and Stesmans, 2000)."], "this_stack": {"electron_barrier_ev": null, "hole_barrier_ev": null, "r2scan_gap_at_one_k_point_ev": 0.123}, "mean_of_all_stacks": {"electron_barrier_ev": null, "hole_barrier_ev": null, "percent_with_a_gap": 10.0}, "partly_crystallised": false, "strongest_bragg_peak_of_the_cations": 0.218, "mean_atom_of_the_channel_faces": {"bonds_to_insulator_anions": 2.0, "bonds_to_insulator_cations": 0.0, "bonds_along_the_face": 0.0, "share_with_under_four_bonds": 0.0}, "largest_force_left_ev_angstrom": 0.094, "quench_ps": 15.0, "structure_from_learned_potential": {"lattice_angstrom": [[10.88, 0.0, 0.0], [0.0, 10.88, 0.0], [0.0, 0.0, 30.862]], "sites_fractional": [["Si", 0.9756, 0.9662, 0.4408], ["Si", 0.2616, 0.2537, 0.4415], ["Si", 0.9685, 0.4693, 0.4429], ["Si", 0.2764, 0.7732, 0.4416], ["Si", 0.4941, 0.9765, 0.4444], ["Si", 0.7713, 0.2483, 0.4425], ["Si", 0.4708, 0.4623, 0.4436], ["Si", 0.7623, 0.763, 0.4409], ["Si", 0.1202, 0.3691, 0.3989], ["Si", 0.3785, 0.1162, 0.3987], ["Si", 0.1255, 0.8684, 0.3971], ["Si", 0.3762, 0.6191, 0.3994], ["Si", 0.6224, 0.3622, 0.4], ["Si", 0.8772, 0.1149, 0.3957], ["Si", 0.6254, 0.8715, 0.3956], ["Si", 0.8714, 0.6191, 0.3979], ["Si", 0.999, 0.2466, 0.3528], ["Si", 0.2481, 0.9985, 0.3535], ["Si", 0.9983, 0.7442, 0.3534], ["Si", 0.2461, 0.4986, 0.3545], ["Si", 0.498, 0.245, 0.3535], ["Si", 0.7472, 0.998, 0.3519], ["Si", 0.4983, 0.7452, 0.3534], ["Si", 0.7438, 0.4949, 0.3544], ["Si", 0.125, 0.125, 0.3085], ["Si", 0.375, 0.375, 0.3085], ["Si", 0.125, 0.625, 0.3085], ["Si", 0.375, 0.875, 0.3085], ["Si", 0.625, 0.125, 0.3085], ["Si", 0.875, 0.375, 0.3085], ["Si", 0.625, 0.625, 0.3085], ["Si", 0.875, 0.875, 0.3085], ["Si", 0.0, 0.0, 0.2644], ["Si", 0.25, 0.25, 0.2644], ["Si", 0.0, 0.5, 0.2644], ["Si", 0.25, 0.75, 0.2644], ["Si", 0.5, 0.0, 0.2644], ["Si", 0.75, 0.25, 0.2644], ["Si", 0.5, 0.5, 0.2644], ["Si", 0.75, 0.75, 0.2644], ["Si", 0.125, 0.375, 0.2203], ["Si", 0.375, 0.125, 0.2203], ["Si", 0.125, 0.875, 0.2203], ["Si", 0.375, 0.625, 0.2203], ["Si", 0.625, 0.375, 0.2203], ["Si", 0.875, 0.125, 0.2203], ["Si", 0.625, 0.875, 0.2203], ["Si", 0.875, 0.625, 0.2203], ["Si", 0.0, 0.25, 0.1763], ["Si", 0.25, 0.0, 0.1763], ["Si", 0.0, 0.75, 0.1763], ["Si", 0.25, 0.5, 0.1763], ["Si", 0.5, 0.25, 0.1763], ["Si", 0.75, 0.0, 0.1763], ["Si", 0.5, 0.75, 0.1763], ["Si", 0.75, 0.5, 0.1763], ["Si", 0.125, 0.125, 0.1322], ["Si", 0.375, 0.375, 0.1322], ["Si", 0.125, 0.625, 0.1322], ["Si", 0.375, 0.875, 0.1322], ["Si", 0.625, 0.125, 0.1322], ["Si", 0.875, 0.375, 0.1322], ["Si", 0.625, 0.625, 0.1322], ["Si", 0.875, 0.875, 0.1322], ["Si", 0.9947, 0.0081, 0.0865], ["Si", 0.2533, 0.2472, 0.0904], ["Si", 0.0033, 0.4976, 0.0865], ["Si", 0.2524, 0.7475, 0.0862], ["Si", 0.505, 0.9987, 0.0884], ["Si", 0.7487, 0.25, 0.0865], ["Si", 0.4953, 0.5042, 0.0867], ["Si", 0.7573, 0.7446, 0.0873], ["Si", 0.1328, 0.3671, 0.0458], ["Si", 0.3847, 0.1329, 0.047], ["Si", 0.1274, 0.8823, 0.0461], ["Si", 0.3724, 0.6238, 0.0373], ["Si", 0.6254, 0.3808, 0.0445], ["Si", 0.8687, 0.1312, 0.0379], ["Si", 0.6312, 0.8731, 0.0453], ["Si", 0.8842, 0.6217, 0.0401], ["Si", 0.0083, 0.257, 0.9964], ["Si", 0.2753, 0.9918, 0.0061], ["Si", 0.998, 0.774, 0.9992], ["Si", 0.2677, 0.4628, 0.9954], ["Si", 0.4887, 0.2704, 0.9997], ["Si", 0.772, 0.9657, 0.9956], ["Si", 0.5213, 0.7446, 0.9979], ["Si", 0.7247, 0.5236, 0.9982], ["O", 0.7939, 0.7748, 0.6988], ["O", 0.5467, 0.1949, 0.9595], ["Ga", 0.5977, 0.6865, 0.7893], ["O", 0.8906, 0.6425, 0.7814], ["Sn", 0.3127, 0.7802, 0.5427], ["Sn", 0.6412, 0.6806, 0.6737], ["O", 0.1002, 0.2851, 0.8839], ["O", 0.7178, 0.9656, 0.947], ["O", 0.5396, 0.8306, 0.6984], ["O", 0.2845, 0.9602, 0.5384], ["Sn", 0.7638, 0.4881, 0.7676], ["Sn", 0.7368, 0.5066, 0.8911], ["O", 0.0972, 0.9715, 0.8037], ["Sn", 0.0965, 0.7875, 0.8922], ["Sn", 0.6903, 0.2215, 0.6986], ["O", 0.1061, 0.4501, 0.8097], ["Sn", 0.9465, 0.6773, 0.7195], ["O", 0.8879, 0.8722, 0.992], ["O", 0.6511, 0.8515, 0.7789], ["Sn", 0.1393, 0.1157, 0.9091], ["O", 0.9712, 0.3709, 0.9663], ["O", 0.0643, 0.1374, 0.5744], ["Sn", 0.374, 0.8325, 0.7284], ["O", 0.6422, 0.0859, 0.7397], ["Sn", 0.9444, 0.3125, 0.6986], ["O", 0.5041, 0.2637, 0.6888], ["O", 0.2666, 0.5118, 0.6387], ["O", 0.775, 0.1049, 0.5764], ["O", 0.7631, 0.0254, 0.6671], ["Sn", 0.6682, 0.4563, 0.6093], ["Sn", 0.1533, 0.0712, 0.5259], ["O", 0.6859, 0.5638, 0.8218], ["O", 0.6936, 0.7074, 0.4818], ["O", 0.5598, 0.5267, 0.9005], ["O", 0.4671, 0.4554, 0.7974], ["O", 0.0343, 0.9691, 0.894], ["O", 0.7865, 0.6787, 0.9102], ["Sn", 0.0248, 0.2954, 0.8214], ["Ga", 0.7612, 0.2317, 0.8312], ["O", 0.198, 0.4904, 0.9508], ["O", 0.8518, 0.3351, 0.7949], ["O", 0.0314, 0.8532, 0.7073], ["Ga", 0.1883, 0.5724, 0.5913], ["O", 0.3559, 0.4422, 0.7115], ["Sn", 0.7301, 0.9337, 0.7255], ["O", 0.27, 0.0794, 0.8674], ["O", 0.6023, 0.5729, 0.5653], ["O", 0.5483, 0.7881, 0.8543], ["O", 0.2679, 0.0393, 0.9534], ["O", 0.8671, 0.8673, 0.4525], ["O", 0.1946, 0.9853, 0.6398], ["O", 0.627, 0.6357, 0.9933], ["O", 0.2687, 0.7341, 0.6877], ["O", 0.8087, 0.3917, 0.5649], ["O", 0.4888, 0.7878, 0.5396], ["Sn", 0.4583, 0.3321, 0.7514], ["Sn", 0.9274, 0.9591, 0.8332], ["Ga", 0.6999, 0.0544, 0.5207], ["O", 0.404, 0.2954, 0.8818], ["O", 0.6158, 0.1429, 0.8313], ["O", 0.0013, 0.5136, 0.491], ["Sn", 0.0612, 0.0082, 0.7412], ["O", 0.0785, 0.6046, 0.8823], ["Ga", 0.914, 0.6605, 0.6119], ["O", 0.755, 0.4564, 0.9542], ["O", 0.0222, 0.018, 0.4865], ["O", 0.9033, 0.4391, 0.8741], ["O", 0.312, 0.5785, 0.5502], ["O", 0.1242, 0.1911, 0.781], ["O", 0.1125, 0.6322, 0.7477], ["Sn", 0.0527, 0.6226, 0.8148], ["O", 0.2143, 0.2021, 0.4872], ["O", 0.2814, 0.2508, 0.6281], ["Sn", 0.1998, 0.5414, 0.7], ["O", 0.715, 0.294, 0.6359], ["O", 0.8651, 0.3629, 0.4502], ["O", 0.045, 0.1323, 0.6951], ["O", 0.1768, 0.7577, 0.8261], ["O", 0.3603, 0.3629, 0.4499], ["Ga", 0.9115, 0.5118, 0.5402], ["O", 0.3807, 0.3665, 0.9848], ["Sn", 0.6625, 0.7362, 0.5462], ["O", 0.3995, 0.9348, 0.81], ["Sn", 0.3563, 0.7533, 0.8377], ["O", 0.5597, 0.024, 0.4877], ["O", 0.955, 0.7821, 0.8485], ["O", 0.3984, 0.1873, 0.7814], ["Sn", 0.0492, 0.4487, 0.9146], ["O", 0.908, 0.1471, 0.8416], ["O", 0.7503, 0.1842, 0.4886], ["Ga", 0.8453, 0.2478, 0.5967], ["O", 0.4246, 0.7125, 0.7766], ["O", 0.109, 0.3846, 0.6993], ["O", 0.743, 0.9045, 0.5445], ["O", 0.645, 0.6105, 0.7376], ["O", 0.7485, 0.9367, 0.8571], ["O", 0.4905, 0.3778, 0.5897], ["Sn", 0.4, 0.925, 0.9285], ["O", 0.5289, 0.793, 0.9448], ["Sn", 0.5805, 0.9634, 0.8249], ["Sn", 0.1317, 0.1575, 0.6359], ["O", 0.2858, 0.8219, 0.8964], ["O", 0.8768, 0.4957, 0.7156], ["O", 0.7821, 0.5809, 0.6398], ["O", 0.5482, 0.5268, 0.6547], ["O", 0.04, 0.6505, 0.6612], ["O", 0.1956, 0.7467, 0.5937], ["O", 0.9754, 0.2732, 0.6329], ["O", 0.0719, 0.7481, 0.9553], ["O", 0.8368, 0.6595, 0.5557], ["Sn", 0.6859, 0.8219, 0.9052], ["O", 0.6916, 0.3135, 0.8781], ["O", 0.0254, 0.5419, 0.5845], ["O", 0.2217, 0.736, 0.4881], ["O", 0.3256, 0.5905, 0.8618], ["O", 0.3838, 0.8756, 0.4516], ["O", 0.9438, 0.8346, 0.6163], ["Sn", 0.2681, 0.0772, 0.8022], ["O", 0.649, 0.3462, 0.7484], ["O", 0.5211, 0.0143, 0.8925], ["O", 0.5133, 0.4939, 0.4914], ["O", 0.3808, 0.8862, 0.9934], ["O", 0.668, 0.7916, 0.6158], ["O", 0.0716, 0.1498, 0.9678], ["Ga", 0.4587, 0.4978, 0.5469], ["Sn", 0.5508, 0.2013, 0.8946], ["Sn", 0.4424, 0.4596, 0.8596], ["O", 0.8813, 0.9773, 0.7655], ["Sn", 0.3996, 0.3765, 0.6488], ["O", 0.26, 0.9763, 0.7405], ["Sn", 0.7859, 0.9364, 0.6105], ["Sn", 0.1243, 0.8244, 0.6498]]}, "structure_after_r2scan": {"lattice_angstrom": [[10.88, 0.0, 0.0], [0.0, 10.88, 0.0], [0.0, 0.0, 30.862]], "sites_fractional": [["Si", 0.9746, 0.9702, 0.4415], ["Si", 0.2616, 0.2592, 0.4415], ["Si", 0.9689, 0.4742, 0.4431], ["Si", 0.2767, 0.778, 0.4421], ["Si", 0.4947, 0.9802, 0.4445], ["Si", 0.7719, 0.2534, 0.4427], ["Si", 0.4711, 0.4665, 0.4439], ["Si", 0.7614, 0.7678, 0.4413], ["Si", 0.1203, 0.3735, 0.3986], ["Si", 0.3778, 0.1194, 0.3988], ["Si", 0.1253, 0.8723, 0.3976], ["Si", 0.3757, 0.6223, 0.3998], ["Si", 0.6225, 0.366, 0.4003], ["Si", 0.8768, 0.1181, 0.396], ["Si", 0.6247, 0.8744, 0.3952], ["Si", 0.8709, 0.6225, 0.3979], ["Si", 0.9998, 0.2483, 0.3534], ["Si", 0.2492, 0.9999, 0.3539], ["Si", 0.9992, 0.7464, 0.3539], ["Si", 0.2475, 0.5003, 0.3547], ["Si", 0.4989, 0.2467, 0.354], ["Si", 0.7484, 0.9994, 0.3523], ["Si", 0.4984, 0.7463, 0.3537], ["Si", 0.7448, 0.4963, 0.3547], ["Si", 0.125, 0.125, 0.3085], ["Si", 0.375, 0.375, 0.3085], ["Si", 0.125, 0.625, 0.3085], ["Si", 0.375, 0.875, 0.3085], ["Si", 0.625, 0.125, 0.3085], ["Si", 0.875, 0.375, 0.3085], ["Si", 0.625, 0.625, 0.3085], ["Si", 0.875, 0.875, 0.3085], ["Si", 0.0, 0.0, 0.2644], ["Si", 0.25, 0.25, 0.2644], ["Si", 0.0, 0.5, 0.2644], ["Si", 0.25, 0.75, 0.2644], ["Si", 0.5, 0.0, 0.2644], ["Si", 0.75, 0.25, 0.2644], ["Si", 0.5, 0.5, 0.2644], ["Si", 0.75, 0.75, 0.2644], ["Si", 0.125, 0.375, 0.2203], ["Si", 0.375, 0.125, 0.2203], ["Si", 0.125, 0.875, 0.2203], ["Si", 0.375, 0.625, 0.2203], ["Si", 0.625, 0.375, 0.2203], ["Si", 0.875, 0.125, 0.2203], ["Si", 0.625, 0.875, 0.2203], ["Si", 0.875, 0.625, 0.2203], ["Si", 0.0, 0.25, 0.1763], ["Si", 0.25, 0.0, 0.1763], ["Si", 0.0, 0.75, 0.1763], ["Si", 0.25, 0.5, 0.1763], ["Si", 0.5, 0.25, 0.1763], ["Si", 0.75, 0.0, 0.1763], ["Si", 0.5, 0.75, 0.1763], ["Si", 0.75, 0.5, 0.1763], ["Si", 0.125, 0.125, 0.1322], ["Si", 0.375, 0.375, 0.1322], ["Si", 0.125, 0.625, 0.1322], ["Si", 0.375, 0.875, 0.1322], ["Si", 0.625, 0.125, 0.1322], ["Si", 0.875, 0.375, 0.1322], ["Si", 0.625, 0.625, 0.1322], ["Si", 0.875, 0.875, 0.1322], ["Si", 0.9916, 0.0108, 0.0869], ["Si", 0.2512, 0.2499, 0.0909], ["Si", 0.0025, 0.4989, 0.0869], ["Si", 0.2505, 0.7505, 0.0862], ["Si", 0.5028, 0.0001, 0.0887], ["Si", 0.7468, 0.2511, 0.0869], ["Si", 0.4935, 0.5055, 0.0869], ["Si", 0.7565, 0.7455, 0.0873], ["Si", 0.1322, 0.3701, 0.046], ["Si", 0.382, 0.1357, 0.0476], ["Si", 0.1231, 0.8858, 0.0463], ["Si", 0.3704, 0.6268, 0.0371], ["Si", 0.6236, 0.3813, 0.0448], ["Si", 0.8654, 0.1339, 0.0376], ["Si", 0.6292, 0.875, 0.0456], ["Si", 0.8843, 0.6226, 0.0397], ["Si", 0.0053, 0.2621, 0.9982], ["Si", 0.2697, 0.9979, 0.0072], ["Si", 0.9942, 0.7779, 1.0], ["Si", 0.2665, 0.467, 0.9966], ["Si", 0.4844, 0.2733, 0.0009], ["Si", 0.7684, 0.9683, 0.9971], ["Si", 0.5259, 0.7405, 0.9995], ["Si", 0.7265, 0.5216, 0.9995], ["O", 0.7916, 0.7869, 0.7], ["O", 0.5408, 0.1983, 0.9598], ["Ga", 0.5947, 0.6973, 0.7906], ["O", 0.8883, 0.6525, 0.7818], ["Sn", 0.3108, 0.7896, 0.5427], ["Sn", 0.6399, 0.6928, 0.6748], ["O", 0.0962, 0.294, 0.8851], ["O", 0.7104, 0.9716, 0.9483], ["O", 0.5366, 0.8429, 0.6988], ["O", 0.2802, 0.9683, 0.5386], ["Sn", 0.7605, 0.4986, 0.7685], ["Sn", 0.7339, 0.5109, 0.8928], ["O", 0.0933, 0.9786, 0.8039], ["Sn", 0.0933, 0.7934, 0.8934], ["Sn", 0.6865, 0.2328, 0.6983], ["O", 0.0947, 0.4577, 0.8073], ["Sn", 0.9446, 0.6888, 0.7203], ["O", 0.8821, 0.8726, 0.9903], ["O", 0.6454, 0.864, 0.7796], ["Sn", 0.137, 0.1236, 0.9106], ["O", 0.9678, 0.3785, 0.9684], ["O", 0.0644, 0.1489, 0.5745], ["Sn", 0.3715, 0.8447, 0.729], ["O", 0.64, 0.0998, 0.7398], ["Sn", 0.944, 0.3248, 0.6989], ["O", 0.5008, 0.275, 0.6885], ["O", 0.2643, 0.5233, 0.639], ["O", 0.7745, 0.1154, 0.5773], ["O", 0.7605, 0.0353, 0.6678], ["Sn", 0.6664, 0.4691, 0.61], ["Sn", 0.1499, 0.0797, 0.5256], ["O", 0.6835, 0.5736, 0.8223], ["O", 0.691, 0.7157, 0.4825], ["O", 0.557, 0.539, 0.9005], ["O", 0.4661, 0.465, 0.7976], ["O", 0.0332, 0.9767, 0.894], ["O", 0.7862, 0.683, 0.9108], ["Sn", 0.0161, 0.3053, 0.824], ["Ga", 0.754, 0.2386, 0.832], ["O", 0.1971, 0.4966, 0.9516], ["O", 0.8442, 0.3429, 0.7956], ["O", 0.0293, 0.8647, 0.7081], ["Ga", 0.1874, 0.5839, 0.5914], ["O", 0.3534, 0.454, 0.7119], ["Sn", 0.726, 0.9454, 0.7268], ["O", 0.2636, 0.0955, 0.867], ["O", 0.6003, 0.5835, 0.5656], ["O", 0.545, 0.7923, 0.8545], ["O", 0.2645, 0.0442, 0.9538], ["O", 0.866, 0.8715, 0.4528], ["O", 0.1895, 0.9971, 0.6411], ["O", 0.6312, 0.6356, 0.9927], ["O", 0.2668, 0.7467, 0.688], ["O", 0.8077, 0.4043, 0.5658], ["O", 0.4868, 0.7993, 0.5416], ["Sn", 0.4557, 0.3434, 0.7514], ["Sn", 0.9246, 0.9669, 0.8347], ["Ga", 0.701, 0.0625, 0.5207], ["O", 0.4008, 0.3053, 0.8818], ["O", 0.6095, 0.1483, 0.8321], ["O", 0.0005, 0.5207, 0.4913], ["Sn", 0.0558, 0.0202, 0.7423], ["O", 0.0751, 0.6095, 0.8827], ["Ga", 0.9126, 0.6709, 0.6123], ["O", 0.7497, 0.4549, 0.9545], ["O", 0.0181, 0.0227, 0.4876], ["O", 0.901, 0.4437, 0.8752], ["O", 0.3115, 0.5884, 0.5506], ["O", 0.1147, 0.2003, 0.7826], ["O", 0.1108, 0.6426, 0.7482], ["Sn", 0.0495, 0.6308, 0.8158], ["O", 0.2113, 0.2101, 0.4873], ["O", 0.28, 0.2599, 0.63], ["Sn", 0.1983, 0.5539, 0.7004], ["O", 0.7152, 0.3073, 0.6369], ["O", 0.867, 0.3668, 0.4501], ["O", 0.0409, 0.1453, 0.696], ["O", 0.1722, 0.7664, 0.827], ["O", 0.3617, 0.3663, 0.4505], ["Ga", 0.9107, 0.5236, 0.5403], ["O", 0.378, 0.3697, 0.9851], ["Sn", 0.6606, 0.7467, 0.5465], ["O", 0.3942, 0.9459, 0.8116], ["Sn", 0.3518, 0.764, 0.8383], ["O", 0.5626, 0.0277, 0.4874], ["O", 0.9509, 0.7894, 0.8495], ["O", 0.3903, 0.1996, 0.7802], ["Sn", 0.046, 0.4556, 0.917], ["O", 0.9004, 0.1545, 0.8428], ["O", 0.7513, 0.1928, 0.4896], ["Ga", 0.843, 0.2598, 0.5965], ["O", 0.4207, 0.7243, 0.7768], ["O", 0.1072, 0.3972, 0.6992], ["O", 0.7419, 0.9141, 0.5456], ["O", 0.6429, 0.6226, 0.7383], ["O", 0.7451, 0.9412, 0.8589], ["O", 0.4888, 0.3894, 0.5907], ["Sn", 0.3988, 0.9261, 0.9321], ["O", 0.5265, 0.7928, 0.9462], ["Sn", 0.5753, 0.9687, 0.828], ["Sn", 0.1287, 0.1686, 0.6361], ["O", 0.2834, 0.8307, 0.8971], ["O", 0.8738, 0.5051, 0.7162], ["O", 0.7808, 0.5924, 0.6408], ["O", 0.5467, 0.5399, 0.6553], ["O", 0.0372, 0.6616, 0.662], ["O", 0.195, 0.7576, 0.5946], ["O", 0.9722, 0.2833, 0.6335], ["O", 0.0678, 0.752, 0.9555], ["O", 0.8346, 0.6696, 0.5565], ["Sn", 0.6852, 0.8263, 0.9078], ["O", 0.6841, 0.3208, 0.8784], ["O", 0.0243, 0.5537, 0.5847], ["O", 0.22, 0.7432, 0.4886], ["O", 0.3214, 0.5986, 0.8604], ["O", 0.3858, 0.8785, 0.4523], ["O", 0.9417, 0.8455, 0.617], ["Sn", 0.2628, 0.0889, 0.8027], ["O", 0.6459, 0.3588, 0.7473], ["O", 0.5112, 0.0198, 0.8936], ["O", 0.5137, 0.4993, 0.4918], ["O", 0.3743, 0.8912, 0.9953], ["O", 0.6669, 0.8031, 0.617], ["O", 0.066, 0.1557, 0.9681], ["Ga", 0.4578, 0.507, 0.5469], ["Sn", 0.5441, 0.2069, 0.8957], ["Sn", 0.4403, 0.4695, 0.8601], ["O", 0.8768, 0.9875, 0.7663], ["Sn", 0.3968, 0.3883, 0.6492], ["O", 0.2572, 0.987, 0.7409], ["Sn", 0.7845, 0.9474, 0.6112], ["Sn", 0.1216, 0.8353, 0.6504]]}, "definitions": "The barrier for holes is the channel's valence edge less the insulator's, and that for electrons is the insulator's conduction edge less the channel's. By our own rule, the glass's valence edge passes over one filled level for every 20 anions, which in oxides usually puts it 0.2 to 0.7 eV under the highest, and with nitrogen can put it further. Its conduction edge passes over up to as many empty levels that are spread over fewer than ten atoms.", "notes_on_the_results": {"why_null": "Most of this design's stacks have no gap, so charge can cross their interfaces and pin the line-up. The mean barriers are left null, as are those of each stack with no gap."}, "run_times": ["r²SCAN and HSE06 on the channel's crystal in our DFT code (8 atoms): 26 s on 16 vCPUs (Intel Xeon).", "melt, quench and vibrations of the glass with PET-MAD, 6 runs (116 atoms): 1,945 to 2,359 s each on 4 vCPUs (AMD EPYC, Intel Xeon).", "r²SCAN relaxation of the glass in our DFT code, 6 runs (116 atoms): 123 to 520 s each on 16 vCPUs (AMD EPYC, Intel Xeon).", "levels of the glass in our DFT code, once with HSE06 and twice with dielectric-dependent PBE0, 6 runs (116 atoms): 634 to 884 s each on 16 vCPUs (Intel Xeon).", "melt and quench of the insulator on the channel with PET-MAD, 10 runs (220 atoms): 538 to 1,325 s each on 16 vCPUs (AMD EPYC, Intel Xeon).", "r²SCAN relaxation of the stack in our DFT code, 10 runs (220 atoms): 168 to 355 s each on 16 vCPUs (AMD EPYC, Intel Xeon)."]}